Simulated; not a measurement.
{"formula": "Zr6MnAs2", "space_group": "P-62m", "property": "orbital make-up of the electronic states", "method": {"name": "r²SCAN, with Löwdin's projections of the states", "program": "our DFT code", "known_error": "In our tests on 61 crystals, our DFT code and VASP agreed within 0.05 eV on a centre and 1 point on a share nine times in ten, but another choice of orbitals often changes a share by 10 to 60% of itself, and typically moves a centre by 0.1 eV, or by 0.3 for an early metal's d and 0.7 for a metal's p."}, "notes": ["Our DFT code projects the states on free atoms' orbitals, made orthogonal by Löwdin's method, and our own script averages over energy, so counts and shares are approximate.", "A shell's centre is the mean energy of the middle 80% of its filled states, over all its element's atoms, and its marks are the means around their 10% and 90% points. Its count includes its share of the bonds, so a formally empty shell has one too.", "Energies are from the Fermi level, and states are counted down to −12 eV, or −17 for Zr 4d, As 4s and As 4p. A shell may have gaps between its marks, so its centre is a mean and needn't be a level. Weight in a distant band can pull a mark far out, and the centre too.", "Densities of states are of both spins, and are converged to about 5%, except beside narrow peaks and in dips. Those at the Fermi level are averaged over about 0.1 eV, so beside a steep edge they take in its tail.", "The rest of the states lies in shells that aren't named, such as most elements' outer s, or in no orbital, as between the atoms. Most metals' empty p shells aren't projected on, so their neighbours' counts and shares take in part of that weight.", "The remaining notes are on the crystal's structure and ground state.", "r²SCAN can give a metal moments that are too large, or that the real one lacks, and can choose the wrong order."], "structure": {"cell": {"a": 7.456, "c": 3.715}, "sites": [["Zr", "3f", 0.414, 0, 0], ["Zr", "3g", 0.7506, 0, 0.5], ["Mn", "1a", 0, 0, 0], ["As", "2d", "1/3", "2/3", 0.5]], "relaxed_in": "r²SCAN", "starting_structure": "a calculated one from the Open Quantum Materials Database"}, "values": {"filled_shells": {"Zr 4d": {"electrons_per_atom": 3.1, "centre_eV": -1.7, "lower_mark_eV": -4.4, "upper_mark_eV": -0.3}, "Mn 3d": {"electrons_per_atom": 5.7, "centre_eV": -2.4, "lower_mark_eV": -3.1, "upper_mark_eV": -0.7}, "As 4s": {"electrons_per_atom": 1.5, "centre_eV": -11.63, "lower_mark_eV": -12.0, "upper_mark_eV": -10.0}, "As 4p": {"electrons_per_atom": 3.8, "centre_eV": -3.8, "lower_mark_eV": -5.1, "upper_mark_eV": -1.8}}, "states_at_the_fermi_level_per_eV_per_atom": 0.61, "mean_states_per_eV_per_atom_in_ranges_from_the_fermi_level": {"−1.5 to 0 eV": 0.99, "−0.3 to 0 eV": 0.93, "0 to 0.3 eV": 0.53, "0 to 1.5 eV": 0.67}, "shares_at_the_fermi_level_percent": {"Zr 4d": 77, "Mn 3d": 9, "As 4p": 3, "the rest": 10}, "states_at_the_fermi_level_per_eV_per_atom_of_its_element": {"Zr 4d": 0.7, "Mn 3d": 0.5, "As 4s": 0.005, "As 4p": 0.073}}, "ground_state": {"method": "r²SCAN", "program": "our DFT code", "energy_above_hull_meV_per_atom": 50, "magnetic_order": "antiferromagnetic"}, "notes_on_the_results": {"notes": ["Within 1.5 eV of the Fermi level the density of states, per eV and atom and averaged over about 0.1 eV, is highest (1.32) at −0.90 eV. It stays above half of that from −1.98 to −0.03 eV, which reaches beyond those 1.5 eV. Within 1.5 eV of the Fermi level it is lowest (0.51) at +0.10 eV."]}, "run_times": {"this_property": ["Our DFT code, r²SCAN single point with density of states (18 atoms, 150 k-points, 810-point k-mesh for the density of states, spin-polarised): 4.6 min on 16 vCPUs (AMD EPYC)."]}}